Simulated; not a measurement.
{"formula": "Na3Cu3P2", "space_group": "R-3m", "property": "relaxed structure and formation energy", "method": {"name": "r²SCAN", "program": "dft", "known_error": "On compounds other than oxides and halides in our tests, it missed measured formation enthalpies by 0.06 eV per atom and volumes by 1.6% on average. Its competing phases and elements may have used any of our builds. Put on one zero, their energies agreed within 0.13 meV per atom in nine of ten, but about one magnetic run in fifty ended in another state."}, "notes": ["A learned potential took the relaxation's first steps, and DFT finished it. No distortion of lower symmetry was looked for, except any that an order of spins or orbitals brings, so the crystal may be unstable against one.", "The hull is built from a list of measured and predicted phases of these elements, in the same method. Most of those were relaxed by a learned potential and then loosely by DFT, which in a few left the potential's cell as it was.", "In our tests the cohesive energies of 22 transition metals missed by 0.4 eV per atom on average, and a compound carries its elements' errors in proportion.", "A label such as Na1 counts that element's sites, in the structure's order.", "The formation energy is relative to bcc Na, fcc Cu and black P (measured enthalpies usually start from red P or else from white P, which lies higher).", "Our list of phases has no other structure of this formula, so none was compared."], "caution": "Some of these results are doubtful; see the notes after them.", "structure": {"cell": {"a": 5.162, "c": 19.011}, "sites": [["Na", "3a", 0, 0, 0], ["Na", "6c", 0, 0, 0.4075], ["Cu", "9d", 0.5, 0, 0.5], ["P", "6c", 0, 0, 0.2547]], "relaxed_in": "r²SCAN", "before_relaxation": {"source": "a calculated one, made by putting other elements into a structure from the Materials Project or the Crystallography Open Database and relaxing it with the learned potential PET-OMat", "space_group": "R-3m", "cell": {"a": 5.272, "c": 18.772}, "sites": [["Na", "3a", 0, 0, 0], ["Na", "6c", 0, 0, 0.4084], ["Cu", "9d", 0.5, 0, 0.5], ["P", "6c", 0, 0, 0.255]]}}, "values": {"formation_energy_eV_per_atom": -0.407, "energy_above_hull_meV_per_atom": 0, "cohesive_energy_eV_per_atom": 3.12, "band_gap_eV": 0.55, "gap_is_direct": false, "least_direct_gap_eV": 0.76, "density_g_per_cm3": 3.65, "volume_Å3_per_atom": 18.28, "magnetic_order": "none", "dimensions_of_bonding": 3, "is_polar": false, "nearest_neighbours_Å": {"Cu–P": 2.24, "Na–P": 2.91, "Na–Na": 3.3}, "neighbours": {"Na1": "6 Na at 3.30 Å, 6 P at 3.33 Å and 6 Cu at 3.50 Å [NaP₆ octahedron, angles 79 to 101°]", "Na2": "4 P (1 at 2.91 and 3 at 2.98 Å), 6 Cu at 3.12 Å and 3 Na at 3.30 Å", "Cu": "2 P at 2.24 Å (180° apart), 4 Cu at 2.58 Å and 6 Na (4 at 3.12 and 2 at 3.50 Å)", "P": "3 Cu at 2.24 Å and 7 Na (1 at 2.91, 3 at 2.98 and 3 at 3.33 Å)"}, "lowest_mixture_of_other_formulas": [{"formula": "Na2CuP", "space_group": "Cmcm", "share_of_atoms": 0.667, "formation_energy_eV_per_atom": -0.468, "structure_is_from": "the Materials Project"}, {"formula": "NaCu2P2", "space_group": "I4/mmm", "share_of_atoms": 0.208, "formation_energy_eV_per_atom": -0.371, "structure_is_by_analogy": true}, {"formula": "Cu", "share_of_atoms": 0.125}], "energy_above_that_mixture_meV_per_atom": -17}, "notes_on_the_results": {"notes": ["With a gap as narrow as this crystal's, r²SCAN can put the wrong valley lowest, as it does in Ge.", "Through its 6 P, Na1 shares faces with 6 Na, edges with 6 Na, and corners with 6 Na (Na–P–Na 152°). Through its 4 P, Na2 shares faces with 3 Na, edges with 3 Na, and corners with 9 Na (Na–P–Na 120 to 152°). That count leaves out Cu.", "The relaxed crystal is itself among the listed phases, one built by analogy with a form of K₃Cu₃P₂.", "No moments survive from a start with parallel spins.", "The band gap is indirect, from the zone-boundary point k = (0, 0, 1.5) to Γ. The least direct gap lies at a point near k = (0, 0, 0.56). Here k is in the reciprocal axes of the conventional cell.", "At its size, the gap in r²SCAN is typically 20 to 40% too narrow, by our tests, and can be under half the real one."]}, "run_times": {"relaxation_and_ground_state": ["The learned potential PET-MAD, first guess at the structure, which DFT may not use (8 atoms): 9 s on 4 vCPUs (AMD EPYC).", "r²SCAN single point, 3 runs (8 atoms): from 6 s (245 k-points) to 10 s (392 k-points) on 4 vCPUs, summing to 24 s.", "r²SCAN relaxation (8 atoms, 196 k-points, 4 steps): 12 s on 4 vCPUs (Intel Xeon Platinum 8488C).", "r²SCAN single point with band energies, 4 runs (8 atoms, 196 k-points): from 5 s (bands at 18 k-points) to 14 s (bands at 99 k-points) on 4 vCPUs, summing to 33 s.", "Together these used 5.2 vCPU-minutes."]}}